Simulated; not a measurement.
{"formula": "TlCoNbSe3", "space_group": "P2_1/m", "property": "band gap", "method": {"name": "HSE06, without phonons or spin–orbit coupling", "program": "dft", "known_error": "In our tests on 44 magnetic insulators of 3d metals, HSE06 missed the measured gap, mostly an edge of absorption, by 0.7 eV on average, and was usually too wide."}, "notes": ["Whether the gap is direct is judged in the zone of the magnetic cell, which is twice as large as the crystal's primitive cell and folds its bands.", "HSE06 can open a false gap in a magnetic chalcogenide, pnictide or intermetallic compound of V, Cr, Fe, Co or Ni that is really a metal, or make a real gap far too wide: in one of our tests three times the measured one.", "Spin–orbit coupling, which is left out, may change this gap.", "The remaining notes are on the crystal's structure and ground state.", "r²SCAN's large moments can open a gap in a chalcogenide or pnictide of Fe, Co or Ni that is really a metal, as FeSe is, though a real gap may also be over twice as wide.", "r²SCAN can choose the wrong magnetic order, or give one to a crystal that really has none.", "r²SCAN puts the magnetic metals Cr, Fe and Co too low in energy beside many of their compounds, so this crystal's energy above the hull may be too high."], "caution": "The crystal's structure or ground state is in some doubt; see the notes after the results.", "structure": {"cell": {"a": 8.306, "b": 3.645, "c": 9.956, "beta": 112.2}, "sites": [["Tl", "2e", 0.0119, 0.25, 0.211], ["Co", "2e", 0.4756, 0.25, 0.8928], ["Nb", "2e", 0.531, 0.25, 0.3186], ["Se", "2e", 0.2414, 0.25, 0.6642], ["Se", "2e", 0.319, 0.25, 0.0567], ["Se", "2e", 0.669, 0.25, 0.6164]], "relaxed_in": "r²SCAN", "starting_structure": "a calculated one from the Alexandria database"}, "values": {"band_gap_eV": 0.86, "gap_type": "indirect", "least_direct_gap_eV": 0.93, "band_gap_with_spin_orbit_eV": null}, "ground_state": {"method": "r²SCAN", "program": "dft", "energy_above_hull_meV_per_atom": 20, "band_gap_eV": 0.12, "band_gap_with_spin_orbit_eV": 0.1, "magnetic_order": "antiferromagnetic"}, "notes_on_the_results": {"notes": ["HSE06 with spin–orbit coupling isn't set up here for magnets. The change that the coupling makes in r²SCAN would leave a gap of 0.85 eV, but what it does to this partly filled shell there needn't hold in HSE06.", "The remaining notes are on the crystal's structure and ground state.", "The ground state's band edges weren't searched for again with spin–orbit coupling, so its gap with that may be too wide."]}, "run_times": {"this_property": ["HSE06 single point with band energies, 3 runs (24 atoms, 18 k-points, spin-polarised): from 2.3 min to 2.5 min (both of those: bands at 9 k-points) on 32 vCPUs (Intel Xeon), summing to 7.1 min.", "PBEsol+U single point, 2 runs (24 atoms, 6 k-points, spin-polarised): 20 to 22 s each on 4 vCPUs (Intel Xeon).", "PBEsol+U search for the lowest filling of the orbitals (24 atoms, 6 k-points, spin-polarised, light settings): 14 min on 4 vCPUs (Intel Xeon).", "Together these used 4.7 vCPU-hours."]}}